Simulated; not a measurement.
{"formula": "La2GeO4Se", "space_group": "Pbcm", "property": "spin–orbit splittings at the band edges", "method": {"name": "r²SCAN with spin–orbit coupling", "program": "dft", "known_error": "In our tests on 11 semiconductors with no atom heavier than tellurium, r²SCAN's split-off energies were typically 5% under the measured ones (in Carrier and Wei, arXiv:cond-mat/0403409), while its gaps are usually too narrow, and its spin splittings have had only one test against measurement (Sakano et al., arXiv:1205.3005)."}, "notes": ["The bands, and so the gap, were made self-consistent with spin–orbit coupling, with no atom moved.", "The crystal has an inversion, which with time reversal keeps every level twofold, so no band's spins are split.", "Coordinates of k are in the reciprocal axes of the conventional cell.", "The remaining notes are on the crystal's structure and ground state.", "The gap in r²SCAN is typically 20 to 30% too narrow, by our tests."], "values": {"r²SCAN_gap_without_the_coupling_eV": 2.78, "r²SCAN_gap_with_the_coupling_eV": 2.76, "valence_top_at": "near k = (0.08, 0, 0)", "conduction_bottom_at": "Γ", "valence_spin_splitting_meV": 0, "valence_spin_splitting_coefficient_α_eV_Å": 0, "conduction_spin_splitting_meV": 0, "conduction_spin_splitting_coefficient_α_eV_Å": 0}, "structure": {"cell": {"a": 6.397, "b": 7.41, "c": 11.411}, "sites": [["La", "4c", 0.1053, 0.25, 0], ["La", "4d", 0.3688, 0.5315, 0.25], ["Ge", "4c", 0.61, 0.25, 0], ["O", "8e", 0.2245, 0.5691, 0.0361], ["O", "8e", 0.4403, 0.2402, 0.6217], ["Se", "4d", 0.0828, 0.8836, 0.25]], "relaxed_in": "r²SCAN", "starting_structure": "a guess, made by putting other elements into another crystal's structure, and relaxing or resizing it with learned potentials"}, "ground_state": {"method": "r²SCAN", "program": "dft", "energy_above_hull_meV_per_atom": 0, "magnetic_order": "none"}, "notes_on_the_results": {"notes": ["Without the coupling, neither edge is a threefold level that lies clear of the other bands, so no split-off energy is given."]}, "run_times": {"this_property": ["r²SCAN+SOC single point with band energies (32 atoms, 18 k-points, with a search for the band edges over many further k-points): 52 s on 16 vCPUs (AMD EPYC)."]}}